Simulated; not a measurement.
{"formula": "YNi4B2", "space_group": "P4_2/mnm", "property": "electric field gradients and quadrupole couplings", "method": {"name": "r²SCAN", "program": "our DFT code", "known_error": "In our tests on 74 crystals, 83 quadrupole couplings of various elements lay typically 10% from the measured ones, and within 25% four times in five, though small ones can be far off."}, "notes": ["The gradients are for atoms at rest. Vzz is the tensor's principal value of largest size. A coupling is the size of eQVzz/h, for the isotope's tabulated quadrupole moment Q (Stone, IAEA, INDC(NDS)-0833, 2021).", "The gradient at Ni is less sure than the known error says. In our repeats of gradients over 0.3 × 10²¹ V/m² that passed our other checks, our DFT code's and VASP's sizes differed by over a quarter at 17 of 48 sites of Ni and 12 of 44 of Ir, against 4% of all others."], "caution": "Some of these results are doubtful; see the notes after them.", "values": {"sites": {"Y": {"Vzz_1e21_V_per_m2": -4.03, "asymmetry": 0.19}, "Ni": {"Vzz_1e21_V_per_m2": -1.65, "asymmetry": 0.17, "isotope": "61Ni", "quadrupole_coupling_size_MHz": 6.47, "highest_NQR_line_MHz": 3.25}, "B": {"Vzz_1e21_V_per_m2": 0.45, "asymmetry": 0.62, "Vzz_axis": "at right angles to c", "isotope": "11B", "quadrupole_coupling_size_MHz": 0.443, "highest_NQR_line_MHz": 0.235}}}, "structure": {"cell": {"a": 6.832, "c": 3.28}, "sites": [["Y", "2a", 0, 0, 0], ["Ni", "8i", 0.1678, 0.5848, 0], ["B", "4f", 0.2737, 0.2737, 0]], "relaxed_in": "r²SCAN", "starting_structure": "a calculated one from the Alexandria database"}, "ground_state": {"method": "r²SCAN", "program": "our DFT code", "energy_above_hull_meV_per_atom": 83, "magnetic_order": "none"}, "notes_on_the_results": {"notes": ["By Löwdin's projections, B's p orbital along the axis of Vzz holds 0.88 electrons, and the two across it 0.95 each on average. These counts move charge from anions to cations, so they compare only between sites with like neighbours, and to about 0.03 electron. In our tests an imbalance of under 0.2 electron followed the gradient poorly.", "At Y and Ni, a coarser mesh of k-points may change the gradient by up to a quarter, or by 0.04 × 10²¹ V/m² where it is small."]}, "run_times": {"this_property": ["Our DFT code, r²SCAN single point with electric field gradients (14 atoms, 1,200 k-points): 18 s on 16 vCPUs (Intel Xeon).", "Our DFT code, r²SCAN single point with electric field gradients (14 atoms, 550 k-points): 26 s on 4 vCPUs (Intel Xeon).", "Our DFT code, r²SCAN single point (14 atoms, 550 k-points): 53 s on 4 vCPUs (Intel Xeon).", "Together these used 10 vCPU-minutes."]}}